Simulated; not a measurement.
{"formula": "BeZnSn2As4", "space_group": "I-4", "property": "Seebeck coefficient against doping and temperature", "of": {"carriers": "electrons"}, "method": {"name": "Boltzmann equation at a constant relaxation time, on HSE06's bands with spin–orbit coupling, as our own script fitted them to its levels and r²SCAN's", "program": "The DFT code and BoltzTraP2 26.3.1", "known_error": "In our tests on 16 doped crystals with gaps under 1 eV in r²SCAN, it missed 66 measured coefficients by 20 μV/K in the median, and nine in ten by under 70."}, "notes": ["BoltzTraP2 interpolated the bands from 273 k-points that symmetry leaves distinct, and misses further points near the edges by about 1 meV.", "Each mass is that of one parabolic band with as many electrons and the same conductivity or Seebeck coefficient.", "The values without an axis are for grains of all orientations side by side.", "While one sign of carrier conducts, the coefficient depends on how the relaxation time changes with energy, and not on its length. The second set of values has scattering in proportion to the density of states, which in doped crystals missed measurements by more, nearly always falling short, and sometimes had the wrong sign.", "Doping only moves the Fermi level in the static crystal's bands, which is crude at 10²¹ per cm³. Phonon drag and polarons are left out, and whether the crystal can be so doped or so heated isn't calculated.", "The remaining notes are on the crystal's structure and ground state.", "With spin–orbit coupling a gap in r²SCAN is usually too narrow, so it needn't be nearer the real one than the gap without."], "caution": "Some of these results are doubtful; see the notes after them.", "structure": {"cell": {"a": 5.73, "c": 11.554}, "sites": [["Be", "2a", 0, 0, 0], ["Zn", "2c", 0, 0.5, 0.25], ["Sn", "2b", 0, 0, 0.5], ["Sn", "2d", 0, 0.5, 0.75], ["As", "8g", 0.2119, 0.2362, 0.1197]], "relaxed_in": "r²SCAN", "starting_structure": "a calculated one from the Open Quantum Materials Database"}, "values": {"net_doping_per_cm3": [1e+18, 1e+19, 1e+20, 1e+21], "seebeck_coefficient_microvolt_per_K": {"300 K": [-295, -164, -70, -45], "600 K": [-465, -283, -147, -87], "900 K": [-574, -383, -221, -122]}, "seebeck_coefficient_with_scattering_by_density_of_states_microvolt_per_K": {"300 K": [-147, -23, -18, -5], "600 K": [-294, -120, -34, -3], "900 K": [-395, -206, -67, -10]}, "seebeck_coefficient_by_axis_microvolt_per_K": {"a": {"300 K": [-300, -168, -72, -46], "600 K": [-470, -288, -152, -88], "900 K": [-580, -389, -226, -122]}, "c": {"300 K": [-282, -153, -63, -43], "600 K": [-446, -264, -130, -86], "900 K": [-550, -360, -200, -120]}}, "conductivity_over_relaxation_time_1e18_per_ohm_m_s": {"300 K": [0.21, 1.6, 11, 65], "600 K": [0.14, 1.3, 10, 64], "900 K": [0.1, 1.0, 8.8, 61]}, "conductivity_over_relaxation_time_by_axis_1e18_per_ohm_m_s": {"a": {"300 K": [0.23, 1.8, 13, 84], "600 K": [0.16, 1.5, 12, 81], "900 K": [0.12, 1.2, 11, 77]}, "c": {"300 K": [0.16, 1.1, 6.9, 29], "600 K": [0.093, 0.85, 6.1, 30], "900 K": [0.064, 0.61, 5.0, 30]}}, "undoped_seebeck_coefficient_microvolt_per_K": {"600 K": -364, "900 K": -190}, "undoped_seebeck_coefficient_with_scattering_by_density_of_states_microvolt_per_K": {"600 K": -726, "900 K": -414}, "undoped_seebeck_coefficient_by_axis_microvolt_per_K": {"a": {"600 K": -416, "900 K": -250}, "c": {"600 K": -209, "900 K": -3}}, "undoped_conductivity_over_relaxation_time_1e18_per_ohm_m_s": {"600 K": 7.2e-05, "900 K": 0.0058}, "undoped_conductivity_over_relaxation_time_by_axis_1e18_per_ohm_m_s": {"a": {"600 K": 8.1e-05, "900 K": 0.0066}, "c": {"600 K": 5.5e-05, "900 K": 0.0042}}, "undoped_carriers_of_each_sign_per_cm3": {"600 K": 350000000000000.0, "900 K": 3.4e+16}, "fermi_level_above_the_conduction_band_bottom_eV": {"300 K": [0.0, 0.08, 0.21, 0.44], "600 K": [-0.11, 0.02, 0.18, 0.43], "900 K": [-0.26, -0.08, 0.12, 0.4]}, "conductivity_mass_in_electron_masses": {"300 K": [0.14, 0.18, 0.25, 0.43], "600 K": [0.21, 0.22, 0.28, 0.44], "900 K": [0.27, 0.28, 0.32, 0.46]}, "seebeck_mass_in_electron_masses": {"300 K": [0.21, 0.32, 0.52, 1.5], "600 K": [0.4, 0.44, 0.64, 1.5], "900 K": [0.63, 0.65, 0.82, 1.5]}, "highest_power_factor_over_relaxation_time_1e10_W_per_m_K2_s": {"300 K": 13, "600 K": 49, "900 K": 91}, "doping_at_that_power_factor_per_cm3": {"300 K": 1e+21, "600 K": 1e+21, "900 K": 1e+21}, "seebeck_coefficient_at_that_power_factor_microvolt_per_K": {"300 K": -45, "600 K": -87, "900 K": -122}, "with_a_coefficient_of_at_least_100_microvolt_per_K": {"highest_power_factor_over_relaxation_time_1e10_W_per_m_K2_s": {"300 K": 5.3, "600 K": 41}, "doping_at_that_power_factor_per_cm3": {"300 K": 4e+19, "600 K": 6e+20}, "seebeck_coefficient_at_that_power_factor_microvolt_per_K": {"300 K": -101, "600 K": -100}}, "gap_of_these_bands_eV": 1.09}, "ground_state": {"method": "r²SCAN", "program": "dft", "energy_above_hull_meV_per_atom": 5, "magnetic_order": "none"}, "notes_on_the_results": {"notes": ["The bands are r²SCAN's, corrected by a fit to HSE06's own levels at 51 k-points. Near the edges the fit misses a point that is left out of it by about 4 meV, on average.", "The bands have a gap of 1.09 eV, against a gap of 0.69 eV in r²SCAN with spin–orbit coupling.", "Within 0.3 eV of their bottom, the conduction bands have minima at Γ (one valley) and at the zone-boundary point k = (0.5, 0.5, 0) (2 valleys, 0.07 eV higher). Here k is in the reciprocal axes of the conventional cell. Valleys with a barrier of under 15 meV between them count as one.", "The undoped values hang on the gap, and the coefficient above all on the assumption that electrons and holes have the same relaxation time. At 600 and 900 K they hold only for a perfect crystal, since a real one's defects can outnumber so few carriers. At 600 K the coefficient can be tens of μV/K off, since the sums count no state over 18 kT from the Fermi level. At 300 K the gap is too wide for the sums to give them.", "The highest power factor is sought among the dopings of 10¹⁷ to 10²¹ per cm³ that give the coefficient the carriers' own sign, and leave the Fermi level within 0.5 eV of the gap. At 300, 600 and 900 K it is still rising at one of those limits. At 300 and 600 K its coefficient is under 100 μV/K in size, so the carriers' own conduction of heat would leave a poor thermoelectric.", "The remaining notes are on the crystal's structure and ground state.", "At its size, the gap in r²SCAN is typically 20 to 40% too narrow, by our tests, and can be under half the real one."]}, "run_times": {"this_property": ["r²SCAN+SOC single point with band energies, 6 runs (8 atoms, 5×5×5 k-mesh): from 10 s (bands at 5 k-points) to 45 s (bands at 131 k-points) on 16 vCPUs (AMD EPYC), summing to 2.4 min.", "Gaussian-process model of a hybrid's correction to the bands, 3 runs: 2 to 3 s each on 4 vCPUs (Intel Xeon), summing to 7 s.", "HSE06+SOC single point with band energies, 2 runs (8 atoms, 16 k-points, light settings): 3.2 min (bands at 20 k-points) and 4.0 min (bands at 26 k-points) on 16 vCPUs (AMD EPYC).", "BoltzTraP2, band interpolation and Boltzmann transport (8 atoms, 16 bands, 273 irreducible k-points): 22 s on 4 vCPUs (Intel Xeon).", "BoltzTraP2, band interpolation and search for valleys (8 atoms, 16 bands, 273 irreducible k-points): 15 s on 4 vCPUs (Intel Xeon).", "Together these used 2.6 vCPU-hours."]}}